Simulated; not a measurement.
{"guest": "Pt", "face": "δ-Ni₂Si(100)", "about": "Pt in place of Si, from the face inwards. That bears on whether it gathers at the face of a growing film of Ni2Si, or is buried in it. The face was cut from the crystal with a = 5.02, b = 3.71, c = 7.04 Å, with Ni outermost.", "method": "Plane-wave PAW DFT in VASP 6.6.1, with its usual datasets at 450 eV. rev-vdW-DF2 made the structures, from the proposals of the learned potential PET-MAD. RPBE, BEEF-vdW and r²SCAN+rVV10 are single points on those, with all lengths scaled to each one's own lattice. The face is an ideal one, in a small cell with no other defect, and energies are electronic unless they say otherwise. The slab is Ni40Si20, 11.9 Å thick with its lowest 24 atoms held, in a cell of 0.52 nm² by 25.6 Å. Its k-mesh is 3×3 for structures and 4×5 shifted for energies, which are extrapolated from a Gaussian smearing of 0.2 eV, and have a dipole correction. The slab's runs have no spin, and each state was tested for a magnet from one start in rev-vdW-DF2. As the clean slab relaxed, an atom moved by 0.44 Å from the ideal cut. Against rev-vdW-DF2's, lengths are +1.2% in RPBE, +0.7% in BEEF-vdW, -0.9% in r²SCAN+rVV10. The guest is counted from solid Pt, and the atom that it replaces from solid Si, which needn't be in equilibrium with this compound.", "search": "One Si atom was replaced in each of 3 of its planes. At each site, PET-MAD relaxed 32 starts up to 1.5 Å off the site, and DFT the lowest one or two that stayed within 2.4 Å of it and left the other atoms on theirs. Any structure in which whole planes of the film had slid was set aside, even if lower, since these values are for the unfaulted film. The guest may be lower between the atoms, on top of the face, or where a neighbour has filled the site, none of which is sought here, and nor is any barrier.", "known_errors": ["Our check against measurements, mostly quoted ones, had only lone atoms in pure metals, with no halogen and only two on a lattice site. It added the interstitials' zero-point energies. For the deepest H's energy against the enthalpy of solution in the bulk, in 14 cases (H), rev-vdW-DF2 was off by a mean 0.11 eV (24% of their mean size), and by 21% in the changes between them, which met our mark. The first figure is 42% in RPBE, 52% in BEEF-vdW and 23% in r²SCAN+rVV10. For the face's state against the deepest, beside the enthalpy of segregation, in 15 cases (C, S, Si and H), rev-vdW-DF2 was off by a mean 0.29 eV (23% of their mean size), and by 56% in the changes between them, which missed our mark. The first figure is 25% in RPBE, 25% in BEEF-vdW and 30% in r²SCAN+rVV10. Those on a lattice site were off by 0.70 eV (50%) and 0.75 eV (79%), against measurements that we had marked beforehand as weak.", "In random samples, the differences between a case's states and tops moved by a mean 0.01 eV (1% of their mean size) and at most 0.10 eV, in 174 cases, with two more k-points each way in rev-vdW-DF2. Lone atoms' formation energies then moved by a mean 0.01 eV (1% of their mean size) and at most 0.14 eV, in 171 cases. The Bader charges' grid wasn't tested.", "Our DFT code, a second code with its own datasets, differed on the energies between states and tops by a mean 0.02 eV (1% of their mean size) and at most 0.14 eV, in 122 cases, and in r²SCAN+rVV10 by a mean 0.02 eV (1% of their mean size) and at most 0.15 eV, in 122 cases. It didn't repeat the formation energies.", "On lattice sites, a larger slab moved those differences in rev-vdW-DF2 by a mean 0.11 eV (13% of their mean size) and at most 0.53 eV, in 18 cases, and the formation energies by a mean 0.09 eV (5% of their mean size) and at most 0.59 eV, in 20 cases.", "Between the atoms, a larger slab moved those differences in rev-vdW-DF2 by a mean 0.08 eV (4% of their mean size) and at most 0.37 eV, in 9 cases, and the formation energies by a mean 0.05 eV (4% of their mean size) and at most 0.20 eV, in 9 cases.", "With three times the starts, on the same potential, 1 of 119 states and 1 of 15 tops were new or over 0.05 eV lower."], "sites": [{"site_under_the_outermost_atoms_Å": 0.6, "the_guest_lies": "in the site", "formation_energy_eV": {"rev-vdW-DF2": 1.95, "RPBE": 1.76, "BEEF-vdW": 1.83, "r²SCAN+rVV10": 2.14, "range": "0.38 eV, 20% of their mean size", "signs": "agree"}, "energy_over_that_at_3.5_Å_eV": {"rev-vdW-DF2": -0.15, "RPBE": -0.19, "BEEF-vdW": -0.24, "r²SCAN+rVV10": -0.19, "range": "0.09 eV, 47% of their mean size", "signs": "agree"}, "in_rev-vdW-DF2": {"move_off_the_site_Å": 0.26, "height_over_the_clean_face's_outermost_atoms_Å": -0.86, "nearest_neighbours_Å": {"Ni": [2.39, 2.39, 2.43, 2.48, 2.48, 2.53, 2.6, 2.6, 2.88]}, "bader_charge_e": -0.54, "largest_move_of_a_film_atom_Å": 0.17, "it_and_its_neighbours_Å": "Pt 0.00 0.00 -0.86; Ni 0.19 2.37 -0.67; Ni 2.07 -1.18 -0.67; Ni -2.12 -1.12 -1.23; Ni -0.31 -2.30 0.02; Ni -2.07 1.04 0.02; Ni 2.07 1.09 -1.81; Ni -1.51 1.48 -2.37; Ni 0.37 -2.08 -2.37; Ni 0.33 0.17 -3.72"}}, {"site_under_the_outermost_atoms_Å": 3.1, "the_guest_lies": "in the site", "formation_energy_eV": {"rev-vdW-DF2": 2.08, "RPBE": 1.84, "BEEF-vdW": 1.95, "r²SCAN+rVV10": 2.25, "range": "0.41 eV, 20% of their mean size", "signs": "agree"}, "energy_over_that_at_3.5_Å_eV": {"rev-vdW-DF2": -0.02, "RPBE": -0.11, "BEEF-vdW": -0.12, "r²SCAN+rVV10": -0.07, "range": "0.10 eV, of values near zero", "signs": "too near zero to tell"}, "in_rev-vdW-DF2": {"move_off_the_site_Å": 0.19, "height_over_the_clean_face's_outermost_atoms_Å": -2.91, "nearest_neighbours_Å": {"Ni": [2.43, 2.47, 2.47, 2.54, 2.54, 2.55, 2.56, 2.59, 2.69, 2.69], "Si": [2.48]}, "bader_charge_e": -0.68, "largest_move_of_a_film_atom_Å": 0.75, "it_and_its_neighbours_Å": "Pt 0.00 0.00 -2.91; Ni 2.14 1.13 -3.10; Ni -0.30 -2.27 -3.85; Ni -2.05 1.03 -3.85; Si 1.28 0.68 -0.91; Ni 1.14 -1.82 -1.56; Ni -0.86 1.97 -1.57; Ni -2.20 -1.16 -2.34; Ni -0.71 -0.37 -0.49; Ni -0.35 -0.18 -5.48; Ni 1.97 -1.10 -4.38; Ni 0.20 2.25 -4.38"}}, {"site_under_the_outermost_atoms_Å": 3.5, "the_guest_lies": "in the site", "formation_energy_eV": {"rev-vdW-DF2": 2.1, "RPBE": 1.95, "BEEF-vdW": 2.07, "r²SCAN+rVV10": 2.33, "range": "0.38 eV, 18% of their mean size", "signs": "agree"}, "in_rev-vdW-DF2": {"move_off_the_site_Å": 0.22, "height_over_the_clean_face's_outermost_atoms_Å": -3.74, "nearest_neighbours_Å": {"Ni": [2.43, 2.48, 2.48, 2.48, 2.48, 2.48, 2.51, 2.61, 2.69, 2.69], "Si": [2.65]}, "bader_charge_e": -0.61, "largest_move_of_a_film_atom_Å": 0.33, "it_and_its_neighbours_Å": "Pt 0.00 0.00 -3.74; Ni 2.14 1.13 -3.53; Ni 1.45 -1.65 -4.89; Ni -0.55 2.12 -4.89; Ni -0.35 -0.19 -1.29; Ni -0.31 -2.29 -2.83; Ni -2.07 1.04 -2.83; Ni -2.16 -1.14 -4.34; Ni -0.42 -0.22 -6.31; Si 1.52 0.80 -5.75; Ni 0.17 2.27 -2.30; Ni 1.97 -1.14 -2.30"}}], "doubts": ["Some of these results are doubtful; see the notes after them."], "notes_on_the_results": {"doubts": ["The clean slab may be a magnet, as its test with spin gave no usable energy.", "The state at 3.1 Å has a whole plane of the film shifted sideways by 0.3 Å, so its energy may depend on the slab's size."]}, "run_times": ["rev-vdW-DF2 single points on a crystal at several volumes in VASP, 3 runs (1 to 12 atoms): 353 to 1,033 s each on 16 vCPUs (AMD EPYC, Intel Xeon).", "RPBE single points on a crystal at several volumes in VASP, 3 runs (1 to 12 atoms): 21 to 621 s each on 16 vCPUs (AMD EPYC).", "BEEF-vdW single points on a crystal at several volumes in VASP, 3 runs (1 to 12 atoms): 395 to 1,097 s each on 16 vCPUs (AMD EPYC).", "r²SCAN+rVV10 single points on a crystal at several volumes in VASP, 3 runs (1 to 12 atoms): 132 to 1,146 s each on 16 vCPUs (AMD EPYC).", "a search with the learned potential PET-MAD, 4 runs (60 atoms): 49 to 81 s each on 16 vCPUs (AMD EPYC, Intel Xeon).", "rev-vdW-DF2 relaxation of a slab in VASP, with the learned potential PET-MAD choosing the steps, 6 runs (60 atoms): 646 to 1,753 s each on 16 vCPUs (AMD EPYC, Intel Xeon).", "rev-vdW-DF2 single point on a slab in VASP, with Bader's charges by critic2, 4 runs (60 atoms): 460 to 952 s each on 16 vCPUs (AMD EPYC).", "RPBE, BEEF-vdW and r²SCAN+rVV10 single points on a slab in VASP, 4 runs (60 atoms): 2,189 to 3,356 s each on 16 vCPUs (AMD EPYC).", "rev-vdW-DF2 test for spin in VASP, 4 runs (60 atoms): 5,848 to 11,381 s each on 16 vCPUs (AMD EPYC, Intel Xeon)."]}